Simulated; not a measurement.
{"material": "amorphous Sb₂₅Ge₇Se₆₈", "nominal_atomic_percent": {"Ge": 7.0, "Sb": 25.0, "Se": 68.0}, "how_its_cells_were_made": "A learned potential (a NEP) cooled 6 melts of about 100 atoms (starting temperature 1200 K) at 0.7 K/ps, under 0.3 GPa, and another, PET-MAD, annealed them. VASP, in r²SCAN+rVV10 without spin, then relaxed each glass's atoms and volume at 0 K. The melts were cooled under a load, which was chosen to bring six trial glasses near their measured densities. So fast a quench leaves more disorder than a real glass has, and the composition may really crystallise or unmix.", "cell": "Number 1 of 6. One cell's values scatter about the glass's.", "atoms_in_the_cell": {"Ge": 7, "Sb": 24, "Se": 66}, "structure": {"method": "A learned potential's quench, last relaxed in r²SCAN+rVV10 by our DFT code.", "cubic_cell_side_angstrom": 14.302, "positions_angstrom": {"Ge": [[1.98, 7.18, 2.42], [5.66, 4.44, 14.18], [9.59, 0.54, 6.09], [2.77, 9.55, 5.18], [0.84, 13.76, 1.39], [10.51, 9.4, 0.67], [11.85, 8.56, 8.3]], "Sb": [[13.92, 1.97, 6.81], [10.48, 12.59, 12.48], [0.92, 3.67, 10.59], [3.29, 1.52, 6.25], [13.25, 9.57, 5.26], [1.97, 12.85, 10.03], [12.84, 13.46, 8.83], [11.45, 2.89, 11.81], [11.68, 0.28, 1.21], [11.56, 2.85, 3.82], [8.08, 6.78, 8.17], [2.57, 10.35, 0.33], [12.04, 6.69, 11.1], [8.13, 7.08, 13.27], [7.85, 12.83, 9.42], [4.62, 8.26, 12.17], [0.25, 7.48, 13.76], [12.16, 6.59, 2.89], [4.55, 5.51, 7.63], [4.75, 2.16, 2.5], [7.69, 3.33, 6.64], [9.37, 11.1, 6.01], [4.43, 1.97, 11.55], [8.35, 1.93, 13.71]], "Se": [[10.4, 8.44, 6.41], [11.27, 7.12, 0.48], [3.81, 8.28, 3.44], [2.74, 10.46, 9.08], [4.75, 10.63, 10.29], [5.74, 6.85, 0.12], [6.69, 4.58, 8.95], [12.43, 3.96, 5.98], [9.41, 1.89, 8.02], [4.87, 12.3, 4.16], [5.83, 7.68, 7.07], [6.55, 10.65, 8.74], [11.85, 10.53, 13.42], [3.25, 6.62, 9.62], [13.84, 4.74, 1.91], [6.76, 11.06, 3.14], [6.57, 3.96, 2.0], [7.13, 3.95, 12.42], [1.41, 5.0, 3.31], [8.2, 9.41, 0.23], [2.04, 8.02, 6.88], [10.64, 8.78, 10.3], [7.83, 13.26, 5.99], [11.76, 14.06, 5.69], [13.22, 12.52, 1.93], [11.13, 11.86, 4.17], [2.08, 14.29, 3.38], [8.28, 11.54, 11.69], [3.64, 3.26, 13.89], [13.83, 12.25, 10.87], [10.2, 4.86, 2.96], [1.31, 9.52, 12.51], [1.02, 10.95, 4.46], [2.1, 12.83, 13.91], [0.76, 1.78, 4.1], [5.36, 1.4, 7.84], [10.58, 3.27, 14.27], [4.99, 13.73, 0.68], [5.0, 10.37, 13.68], [2.63, 6.68, 0.2], [9.02, 5.48, 6.14], [0.2, 1.58, 0.46], [9.04, 2.0, 4.28], [9.54, 13.29, 0.5], [7.0, 7.97, 11.14], [1.81, 3.29, 7.46], [9.25, 1.22, 11.4], [10.18, 4.94, 10.71], [1.84, 1.39, 11.45], [6.52, 0.22, 2.33], [13.4, 10.31, 7.78], [7.45, 9.68, 4.78], [9.96, 11.5, 8.5], [12.86, 1.87, 9.37], [13.12, 6.59, 8.73], [0.94, 13.52, 7.71], [13.72, 4.27, 12.64], [13.04, 0.43, 13.26], [0.24, 7.29, 5.56], [4.4, 11.06, 6.05], [4.8, 14.16, 9.53], [3.13, 5.04, 11.39], [10.83, 9.61, 3.01], [0.09, 8.55, 1.89], [5.67, 14.22, 12.77], [4.64, 3.27, 4.9]]}}, "density": {"method": "The volume that VASP's r²SCAN+rVV10 gave after the learned potential's quench.", "known_error": "It was about 4% under the measured density in 32 chalcogenide glasses and films.", "g_per_cm3": 4.91}, "thermal_conductivity": {"method": "Calculated by the harmonic theory of Allen and Feldman, in r²SCAN+rVV10 without spin, by our plane-wave PAW DFT code. That relaxed the cell's atoms again at its volume, to 0.003 eV/Å, and found its force constants by perturbation theory, at 300 eV and Γ. They were interpolated to 4×4×4 wavevectors. The long-ranged forces of the Born charges are left out in this cell, where the filled and empty levels at that k-point, which may be a defect's, lie within 0.5 eV, and the levels there are smeared by 0.05 eV. A mode's diffusivity sums its couplings to the others by the heat flux, and we gave that sum's delta function a Gaussian's standard deviation of 0.35 meV, which is four spacings of the lower half of the modes. The modes have Bose–Einstein statistics, and the structure is frozen at every temperature. Anharmonicity, the long free paths of sound waves, any electrons' heat and a film's interfaces are left out.", "known_error": "It usually reads low, and it failed its check on changes. For about 35 chalcogenide glasses and films at room temperature, it gave a median of about 0.75 of the measured value, and 0.6 to 1.15 for eight in ten. Most bulk selenides read about 0.7, as did Ge₂Sb₂Te₅, the best-measured film, while one laboratory's films and two Te-rich glasses mostly read high. It followed the changes among bulk Ge–Ga–Se glasses, but among like tellurides it did worse than assuming none. Other temperatures are unchecked, and many such glasses soften or crystallise below 600 K.", "at_300_k_w_per_m_k": 0.155, "along_x_y_and_z_at_300_k_w_per_m_k": [0.154, 0.154, 0.155], "by_temperature_w_per_m_k": {"100 K": 0.142, "150 K": 0.149, "200 K": 0.152, "250 K": 0.154, "300 K": 0.155, "400 K": 0.155, "500 K": 0.156, "600 K": 0.156}}, "run_times": ["r²SCAN+rVV10 relaxation, perturbation theory and Allen–Feldman sums in our DFT code (97 atoms): 876 s on 16 vCPUs (AMD EPYC)."]}